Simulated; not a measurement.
{"series": "on α-cristobalite SiO₂(101) with 4.9 single silanols per nm²: SiMe₂L₂ binds at O–H and loses L as HL", "what_changes": "the ligand L", "about": "These values are gathered from the members' own records, and the series may have further members that aren't given here. A pair of members is compared in the methods that have both. The methods disagree on it if two put it in opposite orders, each by more than any stated margin, and it's otherwise too close to tell if one is within that margin. Signs are counted likewise. A percentage is null where the mean size is within the margin. Agreement between methods doesn't show that they're right.", "quantities": [{"quantity": "the barrier from the lowest earlier minimum on the surface to the saddle, in eV", "methods_and_checks": ["Plane-wave PAW DFT on slabs in VASP 6.6.1, with no zero-point terms. A learned potential proposed the structures, r²SCAN+rVV10 converged them, and any other method is a single point on those. This sort of step missed our check against measurements. Against 4 measured apparent activation energies, of silanes with silica's OH and of water with Al–CH₃, with zero-point terms added, r²SCAN+rVV10 was off by 0.27 eV on average (31% of their mean size), and too low in 2. On the same structures the error was 0.26 eV (30%) in HSE06-D3(BJ), 0.28 eV (33%) in rev-vdW-DF2, 0.48 eV (56%) in RPBE. Of 5 differences over 0.3 eV between those cases, r²SCAN+rVV10 had the right sign in 3, and was off by 0.45 eV (55%) on average. One reference was measured in supercritical CO₂, and one is our slope through two measured rates. No barrier of a metal precursor, or on a nitride, was checked. As a rough test of energies, one molecule's ligand exchanges in r²SCAN+rVV10 released this share of a whole cycle's measured heat, which includes the film's condensation: 72% for Al₂O₃. These checks, and any counts of repeated searches, are from calculations in our DFT code, another code. On our DFT code's structures for 81 cases, VASP's barriers and energies differed from that code's by a mean 0.016 eV in r²SCAN+rVV10 (1.4% of their mean size), by 0.009 eV or less in HSE06-D3(BJ) and RPBE (under 1%), and by 0.031 eV in rev-vdW-DF2 (3%). In the 38 quickest of 64 cases that were repeated whole, r²SCAN+rVV10's values differed by a median 0.013 eV (1%). But three of those searches ended with another path or site, and had values up to fourfold, or 1.5 eV, apart. RPBE has no dispersion term, so can put a state that dispersion binds, as it does a large adsorbed molecule, far too high. The methods' agreement is therefore also counted without it. A value “on a cluster” is a hybrid's on the slab, corrected to the named method on a cluster that is cut from it, and so isn't independent of that hybrid's."], "members": [{"member": "Cl", "r²SCAN+rVV10": 0.89, "CCSD(T) on a cluster": 0.98, "HSE06-D3(BJ)": 0.96, "rev-vdW-DF2": 0.87, "RPBE": 1.12, "ωB97M-V on a cluster": 0.91}, {"member": "H", "r²SCAN+rVV10": 1.58, "CCSD(T) on a cluster": 1.79, "HSE06-D3(BJ)": 1.68, "rev-vdW-DF2": 1.52, "RPBE": 1.7, "ωB97M-V on a cluster": 1.72}, {"member": "OMe", "note": "Its own record lists a doubt.", "r²SCAN+rVV10": 1.2, "HSE06-D3(BJ)": 1.27, "rev-vdW-DF2": 1.11, "RPBE": 1.69, "ωB97M-V on a cluster": 1.31}], "agreement": {"margin": 0.03, "all methods but CCSD(T) on a cluster and RPBE and ωB97M-V on a cluster": {"on_each_member's_sign": {"agree": 3, "disagree": 0}, "on_each_pair's_order": {"agree": 3, "disagree": 0}}, "all methods": {"on_each_member's_sign": {"agree": 3, "disagree": 0}, "on_each_pair's_order": {"agree": 2, "disagree": 0, "too_close_to_tell": 1}}, "HSE06-D3(BJ) against r²SCAN+rVV10": {"on_each_member's_sign": {"agree": 3, "disagree": 0}, "on_each_pair's_order": {"agree": 3, "disagree": 0}, "mean_difference": 0.08, "mean_absolute_difference_as_percent_of_the_mean_size": 6.5, "mean_absolute_difference_in_changes_between_members_as_percent_of_their_mean_size": 4.3}, "rev-vdW-DF2 against r²SCAN+rVV10": {"on_each_member's_sign": {"agree": 3, "disagree": 0}, "on_each_pair's_order": {"agree": 3, "disagree": 0}, "mean_difference": -0.0567, "mean_absolute_difference_as_percent_of_the_mean_size": 4.6, "mean_absolute_difference_in_changes_between_members_as_percent_of_their_mean_size": 10.1}, "RPBE against r²SCAN+rVV10": {"on_each_member's_sign": {"agree": 3, "disagree": 0}, "on_each_pair's_order": {"agree": 2, "disagree": 0, "too_close_to_tell": 1}, "mean_difference": 0.28, "mean_absolute_difference_as_percent_of_the_mean_size": 22.9, "mean_absolute_difference_in_changes_between_members_as_percent_of_their_mean_size": 53.6}, "ωB97M-V on a cluster against r²SCAN+rVV10": {"on_each_member's_sign": {"agree": 3, "disagree": 0}, "on_each_pair's_order": {"agree": 3, "disagree": 0}, "mean_difference": 0.09, "mean_absolute_difference_as_percent_of_the_mean_size": 7.4, "mean_absolute_difference_in_changes_between_members_as_percent_of_their_mean_size": 17.4}, "CCSD(T) on a cluster against r²SCAN+rVV10": {"on_each_member's_sign": {"agree": 2, "disagree": 0}, "on_each_pair's_order": {"agree": 1, "disagree": 0}, "mean_difference": 0.15, "mean_absolute_difference_as_percent_of_the_mean_size": 12.1, "mean_absolute_difference_in_changes_between_members_as_percent_of_their_mean_size": 17.4}}}, {"quantity": "the largest rise on the whole way from the reactants to the products, any desorption included, in eV", "methods_and_checks": ["Plane-wave PAW DFT on slabs in VASP 6.6.1, with no zero-point terms. A learned potential proposed the structures, r²SCAN+rVV10 converged them, and any other method is a single point on those. This sort of step missed our check against measurements. Against 4 measured apparent activation energies, of silanes with silica's OH and of water with Al–CH₃, with zero-point terms added, r²SCAN+rVV10 was off by 0.27 eV on average (31% of their mean size), and too low in 2. On the same structures the error was 0.26 eV (30%) in HSE06-D3(BJ), 0.28 eV (33%) in rev-vdW-DF2, 0.48 eV (56%) in RPBE. Of 5 differences over 0.3 eV between those cases, r²SCAN+rVV10 had the right sign in 3, and was off by 0.45 eV (55%) on average. One reference was measured in supercritical CO₂, and one is our slope through two measured rates. No barrier of a metal precursor, or on a nitride, was checked. As a rough test of energies, one molecule's ligand exchanges in r²SCAN+rVV10 released this share of a whole cycle's measured heat, which includes the film's condensation: 72% for Al₂O₃. These checks, and any counts of repeated searches, are from calculations in our DFT code, another code. On our DFT code's structures for 81 cases, VASP's barriers and energies differed from that code's by a mean 0.016 eV in r²SCAN+rVV10 (1.4% of their mean size), by 0.009 eV or less in HSE06-D3(BJ) and RPBE (under 1%), and by 0.031 eV in rev-vdW-DF2 (3%). In the 38 quickest of 64 cases that were repeated whole, r²SCAN+rVV10's values differed by a median 0.013 eV (1%). But three of those searches ended with another path or site, and had values up to fourfold, or 1.5 eV, apart. RPBE has no dispersion term, so can put a state that dispersion binds, as it does a large adsorbed molecule, far too high. The methods' agreement is therefore also counted without it. A value “on a cluster” is a hybrid's on the slab, corrected to the named method on a cluster that is cut from it, and so isn't independent of that hybrid's."], "members": [{"member": "Cl", "r²SCAN+rVV10": 0.89, "CCSD(T) on a cluster": 0.98, "HSE06-D3(BJ)": 0.96, "rev-vdW-DF2": 0.87, "RPBE": 1.26, "ωB97M-V on a cluster": 0.91}, {"member": "H", "r²SCAN+rVV10": 1.58, "CCSD(T) on a cluster": 1.79, "HSE06-D3(BJ)": 1.68, "rev-vdW-DF2": 1.52, "RPBE": 1.89, "ωB97M-V on a cluster": 1.72}, {"member": "OMe", "note": "Its own record lists a doubt.", "r²SCAN+rVV10": 1.2, "HSE06-D3(BJ)": 1.27, "rev-vdW-DF2": 1.11, "RPBE": 1.69, "ωB97M-V on a cluster": 1.31}], "agreement": {"margin": 0.03, "all methods but CCSD(T) on a cluster and RPBE and ωB97M-V on a cluster": {"on_each_member's_sign": {"agree": 3, "disagree": 0}, "on_each_pair's_order": {"agree": 3, "disagree": 0}}, "all methods": {"on_each_member's_sign": {"agree": 3, "disagree": 0}, "on_each_pair's_order": {"agree": 3, "disagree": 0}}, "HSE06-D3(BJ) against r²SCAN+rVV10": {"on_each_member's_sign": {"agree": 3, "disagree": 0}, "on_each_pair's_order": {"agree": 3, "disagree": 0}, "mean_difference": 0.08, "mean_absolute_difference_as_percent_of_the_mean_size": 6.5, "mean_absolute_difference_in_changes_between_members_as_percent_of_their_mean_size": 4.3}, "rev-vdW-DF2 against r²SCAN+rVV10": {"on_each_member's_sign": {"agree": 3, "disagree": 0}, "on_each_pair's_order": {"agree": 3, "disagree": 0}, "mean_difference": -0.0567, "mean_absolute_difference_as_percent_of_the_mean_size": 4.6, "mean_absolute_difference_in_changes_between_members_as_percent_of_their_mean_size": 10.1}, "RPBE against r²SCAN+rVV10": {"on_each_member's_sign": {"agree": 3, "disagree": 0}, "on_each_pair's_order": {"agree": 3, "disagree": 0}, "mean_difference": 0.39, "mean_absolute_difference_as_percent_of_the_mean_size": 31.9, "mean_absolute_difference_in_changes_between_members_as_percent_of_their_mean_size": 26.1}, "ωB97M-V on a cluster against r²SCAN+rVV10": {"on_each_member's_sign": {"agree": 3, "disagree": 0}, "on_each_pair's_order": {"agree": 3, "disagree": 0}, "mean_difference": 0.09, "mean_absolute_difference_as_percent_of_the_mean_size": 7.4, "mean_absolute_difference_in_changes_between_members_as_percent_of_their_mean_size": 17.4}, "CCSD(T) on a cluster against r²SCAN+rVV10": {"on_each_member's_sign": {"agree": 2, "disagree": 0}, "on_each_pair's_order": {"agree": 1, "disagree": 0}, "mean_difference": 0.15, "mean_absolute_difference_as_percent_of_the_mean_size": 12.1, "mean_absolute_difference_in_changes_between_members_as_percent_of_their_mean_size": 17.4}}}, {"quantity": "the saddle's energy from the gas, in eV", "methods_and_checks": ["Plane-wave PAW DFT on slabs in VASP 6.6.1, with no zero-point terms. A learned potential proposed the structures, r²SCAN+rVV10 converged them, and any other method is a single point on those. This sort of step missed our check against measurements. Against 4 measured apparent activation energies, of silanes with silica's OH and of water with Al–CH₃, with zero-point terms added, r²SCAN+rVV10 was off by 0.27 eV on average (31% of their mean size), and too low in 2. On the same structures the error was 0.26 eV (30%) in HSE06-D3(BJ), 0.28 eV (33%) in rev-vdW-DF2, 0.48 eV (56%) in RPBE. Of 5 differences over 0.3 eV between those cases, r²SCAN+rVV10 had the right sign in 3, and was off by 0.45 eV (55%) on average. One reference was measured in supercritical CO₂, and one is our slope through two measured rates. No barrier of a metal precursor, or on a nitride, was checked. As a rough test of energies, one molecule's ligand exchanges in r²SCAN+rVV10 released this share of a whole cycle's measured heat, which includes the film's condensation: 72% for Al₂O₃. These checks, and any counts of repeated searches, are from calculations in our DFT code, another code. On our DFT code's structures for 81 cases, VASP's barriers and energies differed from that code's by a mean 0.016 eV in r²SCAN+rVV10 (1.4% of their mean size), by 0.009 eV or less in HSE06-D3(BJ) and RPBE (under 1%), and by 0.031 eV in rev-vdW-DF2 (3%). In the 38 quickest of 64 cases that were repeated whole, r²SCAN+rVV10's values differed by a median 0.013 eV (1%). But three of those searches ended with another path or site, and had values up to fourfold, or 1.5 eV, apart. RPBE has no dispersion term, so can put a state that dispersion binds, as it does a large adsorbed molecule, far too high. The methods' agreement is therefore also counted without it. A value “on a cluster” is a hybrid's on the slab, corrected to the named method on a cluster that is cut from it, and so isn't independent of that hybrid's."], "members": [{"member": "Cl", "r²SCAN+rVV10": 0.36, "CCSD(T) on a cluster": 0.37, "HSE06-D3(BJ)": 0.32, "rev-vdW-DF2": 0.38, "RPBE": 1.26, "ωB97M-V on a cluster": 0.29}, {"member": "H", "r²SCAN+rVV10": 1.18, "CCSD(T) on a cluster": 1.39, "HSE06-D3(BJ)": 1.23, "rev-vdW-DF2": 1.15, "RPBE": 1.89, "ωB97M-V on a cluster": 1.31}, {"member": "OMe", "note": "Its own record lists a doubt.", "r²SCAN+rVV10": 0.22, "HSE06-D3(BJ)": 0.27, "rev-vdW-DF2": 0.19, "RPBE": 1.58, "ωB97M-V on a cluster": 0.32}], "agreement": {"margin": 0.03, "all methods but CCSD(T) on a cluster and RPBE and ωB97M-V on a cluster": {"on_each_member's_sign": {"agree": 3, "disagree": 0}, "on_each_pair's_order": {"agree": 3, "disagree": 0}}, "all methods": {"on_each_member's_sign": {"agree": 3, "disagree": 0}, "on_each_pair's_order": {"agree": 2, "disagree": 1}}, "HSE06-D3(BJ) against r²SCAN+rVV10": {"on_each_member's_sign": {"agree": 3, "disagree": 0}, "on_each_pair's_order": {"agree": 3, "disagree": 0}, "mean_difference": 0.02, "mean_absolute_difference_as_percent_of_the_mean_size": 8.0, "mean_absolute_difference_in_changes_between_members_as_percent_of_their_mean_size": 9.4}, "rev-vdW-DF2 against r²SCAN+rVV10": {"on_each_member's_sign": {"agree": 3, "disagree": 0}, "on_each_pair's_order": {"agree": 3, "disagree": 0}, "mean_difference": -0.0133, "mean_absolute_difference_as_percent_of_the_mean_size": 4.5, "mean_absolute_difference_in_changes_between_members_as_percent_of_their_mean_size": 5.2}, "RPBE against r²SCAN+rVV10": {"on_each_member's_sign": {"agree": 3, "disagree": 0}, "on_each_pair's_order": {"agree": 2, "disagree": 1}, "mean_difference": 0.99, "mean_absolute_difference_as_percent_of_the_mean_size": 168.8, "mean_absolute_difference_in_changes_between_members_as_percent_of_their_mean_size": 67.7}, "ωB97M-V on a cluster against r²SCAN+rVV10": {"on_each_member's_sign": {"agree": 3, "disagree": 0}, "on_each_pair's_order": {"agree": 2, "disagree": 0, "too_close_to_tell": 1}, "mean_difference": 0.0533, "mean_absolute_difference_as_percent_of_the_mean_size": 17.0, "mean_absolute_difference_in_changes_between_members_as_percent_of_their_mean_size": 20.8}, "CCSD(T) on a cluster against r²SCAN+rVV10": {"on_each_member's_sign": {"agree": 2, "disagree": 0}, "on_each_pair's_order": {"agree": 1, "disagree": 0}, "mean_difference": 0.11, "mean_absolute_difference_as_percent_of_the_mean_size": 14.3, "mean_absolute_difference_in_changes_between_members_as_percent_of_their_mean_size": 24.4}}}, {"quantity": "the adsorption energy, in eV", "methods_and_checks": ["Plane-wave PAW DFT on slabs in VASP 6.6.1, with no zero-point terms. A learned potential proposed the structures, r²SCAN+rVV10 converged them, and any other method is a single point on those. This sort of step missed our check against measurements. Against 4 measured apparent activation energies, of silanes with silica's OH and of water with Al–CH₃, with zero-point terms added, r²SCAN+rVV10 was off by 0.27 eV on average (31% of their mean size), and too low in 2. On the same structures the error was 0.26 eV (30%) in HSE06-D3(BJ), 0.28 eV (33%) in rev-vdW-DF2, 0.48 eV (56%) in RPBE. Of 5 differences over 0.3 eV between those cases, r²SCAN+rVV10 had the right sign in 3, and was off by 0.45 eV (55%) on average. One reference was measured in supercritical CO₂, and one is our slope through two measured rates. No barrier of a metal precursor, or on a nitride, was checked. As a rough test of energies, one molecule's ligand exchanges in r²SCAN+rVV10 released this share of a whole cycle's measured heat, which includes the film's condensation: 72% for Al₂O₃. These checks, and any counts of repeated searches, are from calculations in our DFT code, another code. On our DFT code's structures for 81 cases, VASP's barriers and energies differed from that code's by a mean 0.016 eV in r²SCAN+rVV10 (1.4% of their mean size), by 0.009 eV or less in HSE06-D3(BJ) and RPBE (under 1%), and by 0.031 eV in rev-vdW-DF2 (3%). In the 38 quickest of 64 cases that were repeated whole, r²SCAN+rVV10's values differed by a median 0.013 eV (1%). But three of those searches ended with another path or site, and had values up to fourfold, or 1.5 eV, apart. RPBE has no dispersion term, so can put a state that dispersion binds, as it does a large adsorbed molecule, far too high. The methods' agreement is therefore also counted without it. A value “on a cluster” is a hybrid's on the slab, corrected to the named method on a cluster that is cut from it, and so isn't independent of that hybrid's."], "members": [{"member": "Cl", "r²SCAN+rVV10": -0.54, "CCSD(T) on a cluster": -0.61, "HSE06-D3(BJ)": -0.64, "rev-vdW-DF2": -0.5, "RPBE": 0.14, "ωB97M-V on a cluster": -0.63}, {"member": "H", "r²SCAN+rVV10": -0.4, "CCSD(T) on a cluster": -0.4, "HSE06-D3(BJ)": -0.46, "rev-vdW-DF2": -0.37, "RPBE": 0.19, "ωB97M-V on a cluster": -0.42}, {"member": "OMe", "note": "Its own record lists a doubt.", "r²SCAN+rVV10": -0.97, "HSE06-D3(BJ)": -1.0, "rev-vdW-DF2": -0.92, "RPBE": -0.11, "ωB97M-V on a cluster": -0.99}], "agreement": {"margin": 0.03, "all methods but CCSD(T) on a cluster and RPBE and ωB97M-V on a cluster": {"on_each_member's_sign": {"agree": 3, "disagree": 0}, "on_each_pair's_order": {"agree": 3, "disagree": 0}}, "all methods": {"on_each_member's_sign": {"agree": 1, "disagree": 2}, "on_each_pair's_order": {"agree": 3, "disagree": 0}}, "HSE06-D3(BJ) against r²SCAN+rVV10": {"on_each_member's_sign": {"agree": 3, "disagree": 0}, "on_each_pair's_order": {"agree": 3, "disagree": 0}, "mean_difference": -0.0633, "mean_absolute_difference_as_percent_of_the_mean_size": 9.9, "mean_absolute_difference_in_changes_between_members_as_percent_of_their_mean_size": 12.3}, "rev-vdW-DF2 against r²SCAN+rVV10": {"on_each_member's_sign": {"agree": 3, "disagree": 0}, "on_each_pair's_order": {"agree": 3, "disagree": 0}, "mean_difference": 0.04, "mean_absolute_difference_as_percent_of_the_mean_size": 6.3, "mean_absolute_difference_in_changes_between_members_as_percent_of_their_mean_size": 3.5}, "RPBE against r²SCAN+rVV10": {"on_each_member's_sign": {"agree": 1, "disagree": 2}, "on_each_pair's_order": {"agree": 3, "disagree": 0}, "mean_difference": 0.71, "mean_absolute_difference_as_percent_of_the_mean_size": 111.5, "mean_absolute_difference_in_changes_between_members_as_percent_of_their_mean_size": 47.4}, "ωB97M-V on a cluster against r²SCAN+rVV10": {"on_each_member's_sign": {"agree": 3, "disagree": 0}, "on_each_pair's_order": {"agree": 3, "disagree": 0}, "mean_difference": -0.0433, "mean_absolute_difference_as_percent_of_the_mean_size": 6.8, "mean_absolute_difference_in_changes_between_members_as_percent_of_their_mean_size": 12.3}, "CCSD(T) on a cluster against r²SCAN+rVV10": {"on_each_member's_sign": {"agree": 2, "disagree": 0}, "on_each_pair's_order": {"agree": 1, "disagree": 0}, "mean_difference": -0.035, "mean_absolute_difference_as_percent_of_the_mean_size": 7.4, "mean_absolute_difference_in_changes_between_members_as_percent_of_their_mean_size": 50.0}}}, {"quantity": "the reaction energy, in eV", "methods_and_checks": ["Plane-wave PAW DFT on slabs in VASP 6.6.1, with no zero-point terms. A learned potential proposed the structures, r²SCAN+rVV10 converged them, and any other method is a single point on those. This sort of step missed our check against measurements. Against 4 measured apparent activation energies, of silanes with silica's OH and of water with Al–CH₃, with zero-point terms added, r²SCAN+rVV10 was off by 0.27 eV on average (31% of their mean size), and too low in 2. On the same structures the error was 0.26 eV (30%) in HSE06-D3(BJ), 0.28 eV (33%) in rev-vdW-DF2, 0.48 eV (56%) in RPBE. Of 5 differences over 0.3 eV between those cases, r²SCAN+rVV10 had the right sign in 3, and was off by 0.45 eV (55%) on average. One reference was measured in supercritical CO₂, and one is our slope through two measured rates. No barrier of a metal precursor, or on a nitride, was checked. As a rough test of energies, one molecule's ligand exchanges in r²SCAN+rVV10 released this share of a whole cycle's measured heat, which includes the film's condensation: 72% for Al₂O₃. These checks, and any counts of repeated searches, are from calculations in our DFT code, another code. On our DFT code's structures for 81 cases, VASP's barriers and energies differed from that code's by a mean 0.016 eV in r²SCAN+rVV10 (1.4% of their mean size), by 0.009 eV or less in HSE06-D3(BJ) and RPBE (under 1%), and by 0.031 eV in rev-vdW-DF2 (3%). In the 38 quickest of 64 cases that were repeated whole, r²SCAN+rVV10's values differed by a median 0.013 eV (1%). But three of those searches ended with another path or site, and had values up to fourfold, or 1.5 eV, apart. RPBE has no dispersion term, so can put a state that dispersion binds, as it does a large adsorbed molecule, far too high. The methods' agreement is therefore also counted without it. A value “on a cluster” is a hybrid's on the slab, corrected to the named method on a cluster that is cut from it, and so isn't independent of that hybrid's."], "members": [{"member": "Cl", "r²SCAN+rVV10": -0.5, "HSE06-D3(BJ)": -0.6, "rev-vdW-DF2": -0.46, "RPBE": -0.03}, {"member": "H", "r²SCAN+rVV10": -1.23, "CCSD(T) on a cluster": -1.31, "HSE06-D3(BJ)": -1.2, "rev-vdW-DF2": -1.16, "RPBE": -0.61, "ωB97M-V on a cluster": -1.29}, {"member": "OMe", "note": "Its own record lists a doubt.", "r²SCAN+rVV10": -0.65, "HSE06-D3(BJ)": -0.75, "rev-vdW-DF2": -0.63, "RPBE": -0.17}], "agreement": {"margin": 0.03, "all methods but RPBE and CCSD(T) on a cluster and ωB97M-V on a cluster": {"on_each_member's_sign": {"agree": 3, "disagree": 0}, "on_each_pair's_order": {"agree": 3, "disagree": 0}}, "all methods": {"on_each_member's_sign": {"agree": 2, "disagree": 0, "too_close_to_tell": 1}, "on_each_pair's_order": {"agree": 3, "disagree": 0}}, "HSE06-D3(BJ) against r²SCAN+rVV10": {"on_each_member's_sign": {"agree": 3, "disagree": 0}, "on_each_pair's_order": {"agree": 3, "disagree": 0}, "mean_difference": -0.0567, "mean_absolute_difference_as_percent_of_the_mean_size": 9.7, "mean_absolute_difference_in_changes_between_members_as_percent_of_their_mean_size": 17.8}, "rev-vdW-DF2 against r²SCAN+rVV10": {"on_each_member's_sign": {"agree": 3, "disagree": 0}, "on_each_pair's_order": {"agree": 3, "disagree": 0}, "mean_difference": 0.0433, "mean_absolute_difference_as_percent_of_the_mean_size": 5.5, "mean_absolute_difference_in_changes_between_members_as_percent_of_their_mean_size": 6.8}, "RPBE against r²SCAN+rVV10": {"on_each_member's_sign": {"agree": 2, "disagree": 0, "too_close_to_tell": 1}, "on_each_pair's_order": {"agree": 3, "disagree": 0}, "mean_difference": 0.523, "mean_absolute_difference_as_percent_of_the_mean_size": 66.0, "mean_absolute_difference_in_changes_between_members_as_percent_of_their_mean_size": 20.5}}}]}